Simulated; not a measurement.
{"formula": "DyS", "space_group": "Fm-3m", "property": "orbital make-up of the electronic states", "method": {"name": "r²SCAN, with Löwdin's projections of the states", "program": "our DFT code", "known_error": "In our tests on 61 crystals, our DFT code and VASP agreed within 0.05 eV on a centre and 1 point on a share nine times in ten, but another choice of orbitals often changes a share by 10 to 60% of itself, and typically moves a centre by 0.1 eV, or by 0.3 for an early metal's d and 0.7 for a metal's p."}, "notes": ["Our DFT code projects the states on free atoms' orbitals, made orthogonal by Löwdin's method, and our own script averages over energy, so counts and shares are approximate.", "A shell's centre is the mean energy of the middle 80% of its filled states, over all its element's atoms, and its marks are the means around their 10% and 90% points. Its count includes its share of the bonds, so a formally empty shell has one too.", "Energies are from the Fermi level, and states are counted down to −17 eV. A shell may have gaps between its marks, so its centre is a mean and needn't be a level. Weight in a distant band can pull a mark far out, and the centre too.", "Densities of states are of both spins, and are converged to about 5%, except beside narrow peaks and in dips. Those at the Fermi level are averaged over about 0.1 eV, so beside a steep edge they take in its tail.", "The rest of the states lies in shells that aren't named, such as most elements' outer s, or in no orbital, as between the atoms. Most metals' empty p shells aren't projected on, so their neighbours' counts and shares take in part of that weight.", "The d shell of Dy is wide enough to take in part of the neighbours' states, so its weight in the filled states and at the Fermi level can be too high.", "The remaining notes are on the crystal's structure and ground state.", "Dy is calculated as trivalent, with its 4f electrons held in the core, so their moment and levels are left out. Its PAW file is pslibrary's, regenerated with an added f projector that was set by agreement with VASP."], "values": {"filled_shells": {"Dy 5d": {"electrons_per_atom": 2.3, "centre_eV": null, "lower_mark_eV": null, "upper_mark_eV": -0.4}, "S 3p": {"electrons_per_atom": 4.6, "centre_eV": -5.63, "lower_mark_eV": -6.8, "upper_mark_eV": -4.7}}, "states_at_the_fermi_level_per_eV_per_atom": 0.42, "mean_states_per_eV_per_atom_in_ranges_from_the_fermi_level": {"−1.5 to 0 eV": 0.28, "−0.3 to 0 eV": 0.41, "0 to 0.3 eV": 0.43, "0 to 1.5 eV": 0.53}, "shares_at_the_fermi_level_percent": {"Dy 5d": 82, "S 3p": 9, "the rest": 9}, "states_at_the_fermi_level_per_eV_per_atom_of_its_element": {"Dy 5d": 0.69, "S 3p": 0.077}}, "structure": {"cell": {"a": 5.503}, "sites": [["Dy", "4a", 0, 0, 0], ["S", "4b", 0.5, 0.5, 0.5]], "relaxed_in": "r²SCAN", "starting_structure": "a calculated one from the Materials Project"}, "ground_state": {"method": "r²SCAN", "program": "our DFT code", "energy_above_hull_meV_per_atom": 0, "magnetic_order_without_4f_moments": "none"}, "notes_on_the_results": {"notes": ["Part of Dy 5d lies far down, among the s bands, which pull its lower mark down to −12.0 eV, and can pull its centre too, which comes out at −4.36 eV, so neither is given as a value.", "Within 1.5 eV of the Fermi level the density of states, per eV and atom and averaged over about 0.1 eV, is highest (0.70) at the upper end of that range. Within 1.5 eV of the Fermi level it is lowest (0.15) at the lower end of that range."]}, "run_times": {"this_property": ["Our DFT code, r²SCAN single point with density of states (2 atoms, 11×11×11 k-mesh, 21×21×21 k-mesh for the density of states): 3 s on 4 vCPUs (AMD EPYC)."]}}